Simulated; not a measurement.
{"formula": "NaCrS2", "space_group": "R-3m", "property": "magnetocrystalline anisotropy and orbital moments", "method": {"name": "r²SCAN with spin–orbit coupling, in the projected form, by second variation", "program": "dft", "known_error": "On insulators with first-row d³ or high-spin d⁵ ions in our tests, it missed the measured anisotropy by up to 0.35 meV per magnetic atom. On eight of those in the DFT code, second variation missed by up to 0.13 meV, which was half of that crystal's measured value, and gave the wrong sign for one with a tiny anisotropy. r²SCAN has no unique form for spins that can tilt. On 60 random magnets with small cells, in the DFT code but with older PAW data and coarser k-meshes, the spin–orbit part in its multicollinear form, which we trust less, differed from the projected form's by a median of 21%, and had the other sign for 6. In the projected form, second variation came within 10% of self-consistent runs for 56 of the 58 of those that had both."}, "notes": ["These values belong to the calculated collinear order, which may well not be the real one, and another order would have others.", "The anisotropy is for 0 K, and includes the dipolar energy. We haven't tested the orbital moments against measurements.", "The remaining notes are on the crystal's structure and ground state.", "r²SCAN can choose the wrong magnetic order, or give one to a crystal that really has none."], "caution": "Some of these results are doubtful; see the notes after them.", "structure": {"cell": {"a": 3.578, "c": 19.336}, "sites": [["Na", "3a", 0, 0, 0], ["Cr", "3b", 0, 0, 0.5], ["S", "6c", 0, 0, 0.2336]], "relaxed_in": "r²SCAN", "starting_structure": "a measured one from the Crystallography Open Database"}, "values": {"anisotropy_constant_MJ_per_m3": -0.09, "anisotropy_energy_meV_per_magnetic_atom": -0.04, "easy_plane_at_right_angles_to": "c", "direction_is_clear_of_the_known_error": false, "spin_magnetisation_T": 0.49, "orbital_moments_μB": {"spins along c": {"Cr": -0.016}, "spins along a": {"Cr": -0.017}}}, "measured": ["The measured direction of the moments is in the basal plane, at 4.2 K, by neutron diffraction, on a powder (Engelsman et al., Journal of Solid State Chemistry, 1973).", "A measured direction is that of the real order, which may not be the calculated one, and can change with temperature."], "ground_state": {"method": "r²SCAN", "program": "dft", "energy_above_hull_meV_per_atom": 0, "magnetic_order": "ferromagnetic", "kind_of_order_is_decided_in_this_method": false}, "notes_on_the_results": {"notes": ["Spin–orbit coupling is added to the collinear state by second variation. In r²SCAN the spin moments within atomic spheres are Cr 2.81, S −0.06 μB. Without spin–orbit coupling, and on a rough k-mesh, the gap is about 1.9 eV.", "The spins come out lying in the plane at right angles to c. Along c they cost 0.040 meV per magnetic atom more, so K = −0.090 MJ/m³. K is less than semilocal functionals usually miss by in an insulator, so which direction is easier isn't settled.", "In meV per magnetic atom, the energy along a less that along c is made of +0.006 from spin–orbit coupling in second variation and −0.046 from the dipolar fields between the atoms (without a sample's shape). Half the change in each element's spin–orbit energy is Na +0.000, Cr +0.005, S +0.000. That splits what two elements cause together equally between them, and would add up to the first part if second order were exact.", "Orbital moments are means over a site's atoms, projected on orthogonalised (Löwdin) atomic orbitals, in second variation, and positive where parallel to the atom's spin.", "The anisotropy field 2|K|/M would be 0.46 T, but no field, magnetic hardness or energy product is given as a value, since K's sign isn't settled.", "The dipolar part is summed over the spin density of the run without spin–orbit coupling. It leaves out each atom's field on itself, taking an atom to be all the points that lie nearest to it. With touching spheres as the atoms, it would be −0.044 meV per magnetic atom, in place of −0.046.", "In its projected form, r²SCAN sees the spin density only along the direction that is being tested, so a tilt of the spins away from that direction has no exchange field.", "The finest k-mesh has 1,568 points, with a smearing of 0.05 eV. The directions are compared by their free energies at that smearing. The PAW data and the cutoff, of 528 eV, are the defaults of the DFT code.", "The remaining notes are on the crystal's structure and ground state.", "The magnetic order is undecided, since the lowest states are too close to rank with confidence.", "The gap depends on the order: in r²SCAN and on the same k-points, another state, with opposed spins and no net moment, has a gap that is 0.19 eV wider.", "Without a U, the gap in r²SCAN of a compound with moments on an open d shell can be several times too narrow."]}, "run_times": {"this_property": ["r²SCAN single point (4 atoms, 196 k-points, spin-polarised): 12 s on 4 vCPUs (Intel Xeon).", "NumPy and SciPy, dipolar sum over the spin density: 2 s on 4 vCPUs (Intel Xeon).", "r²SCAN single point with force-theorem magnetic anisotropy, continued from the converged state (4 atoms, 196 k-points, 1,568-point k-mesh for the non-self-consistent bands, spin-polarised): 47 s on 4 vCPUs (Intel Xeon).", "Together these used 4.1 vCPU-minutes."]}}